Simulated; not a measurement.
{"material": "amorphous SiO₂/largely crystalline HfO₂ with an oxide layer of Nb, at 3.6×10¹⁴ cations/cm²", "family": "thinner and thicker dipole layers between amorphous silica and largely crystalline hafnia", "design": {"dopant": "Nb", "codopant": null, "share": 50, "cations": 4}, "added_cations_1e14_per_cm2": {"Nb": 3.63}, "method": "Learned potentials made this structure. NEP89 quenched the two films, and PET-MAD relaxed them, and then, with every mass set to 25 u, melted the middle of the stack at 5000 K, held it at 3200 K for 4.5 ps, cooled it to 1400 K in 9 ps and then to 100 K, and relaxed it. r²SCAN at 500 eV (PAW, Γ point, dipole correction) then relaxed it for up to 12 steps, towards 0.12 eV/Å. Atoms tagged 0 stayed where the potentials put them, and those tagged 2 moved as one body. The undoped stacks' and crystalline oxides' values were calculated beforehand in the DFT code, with the same PAW files. A threshold shift is the vacuum step of a blank, which is the same stack with a layer of HfO₂, less this stack's. The blank's layer has as many cations as this one. What HSE06 adds to the blank is taken from a blank with eight. No cell was tested for whether bonds still join the silica to the hafnia.", "check_against_measurements": "At this dose the method failed its check. With La, Al and Y, mean shifts from the blank were 0.165 V off, where predicting no shift gives 0.166, though the three came out in the measured order. From the stack with no layer, which wasn't the check's zero, they were 0.05 V off. The measured values were interpolated or scaled from other doses, and the other elements and quantities are unchecked at this one. No measured shift was compared for Nb.", "limits": "There is no silicon channel, gate metal or fixed charge, and the layer was put at the interface by hand. The potentials have no explicit long-range electrostatics. PET-MAD's energies favour large dipoles more than r²SCAN's do, so it probably exaggerates differences between layers. The slab's free faces can set its gap. The melt's height is fixed by an assumed volume for each oxide, which the added thickness mostly repeats.", "note": "This is one small glass. Its step scatters from glass to glass by 0.6 to 1.2 V, depending on the layer, so only the mean of many is a prediction. A state's shares are as the DFT code divides it among the atoms, and another division would give other shares.", "zero_of_the_shifts": "The blank only adds HfO₂ to HfO₂, which should shift nothing, yet its vacuum step lies 0.21 ± 0.05 V from that of the stack with no layer, for an unknown cause. So the zero of these shifts is unsure by about that much, and those from the blank were mostly more negative than the measured ones.", "threshold_shift_of_all_cells_V": {"mean": -0.245, "standard_error": 0.067, "cells": 128, "mean_from_the_stack_with_no_layer": -0.032}, "r2SCAN": {"vacuum_step_hafnia_less_silica_eV": -1.946, "slab_gap_eV": 3.394, "highest_filled_state_shares": {"O": 0.95, "Si": 0.01, "Hf": 0.02, "Nb": 0.01}, "lowest_empty_state_shares": {"O": 0.29, "Si": 0.0, "Hf": 0.05, "Nb": 0.66}, "threshold_shift_V": 1.654, "largest_force_left_eV_per_angstrom": 0.076, "dopants": {"Nb": {"effective_coordination_number": 4.51, "oxygen_bond_angstrom": 1.914, "share_of_its_oxygens_on_Si": 0.26, "share_of_its_oxygens_on_Hf": 0.68}}, "Si_O_Si_bridges": 44, "oxygens_on_one_Si": 8, "O_O_bonds": 0}, "structure_from_the_learned_potentials": {"cell_angstrom": [10.5, 10.5, 28.0], "elements": "O O O O Si O O Si O Si O Si O O O O O Si Si O O Si Si Si O Si O O O Si O O O Si Si O O O Si O Si O O Si O Si O O Si O O O O O Si O O O O O O Si O Si Si O O O Si O O Si O O Hf O O O O O Hf O Hf Hf O O O Hf Hf O Hf Hf O O Hf Hf O O O O O O O O O Hf O O Hf Hf O O O O O O O Hf O O O Hf Hf Hf O Hf Hf O O O Hf O O O Hf O O O Hf O Hf O Hf O Nb O O O O O Nb Nb O O O O Nb O", "tags": "11101010110011101010101001111111010100000111000000000001100111001111000111221212221211212222211111112212122121221211212111211122221221122111212211111111111111", "positions_angstrom": [[2.671, 5.578, 11.66], [7.854, 7.999, 9.977], [7.896, 2.029, 15.433], [5.884, 2.443, 5.524], [9.372, 1.305, 15.362], [0.564, 1.267, 5.438], [7.069, 1.542, 12.068], [8.22, 1.629, 8.324], [8.877, 5.772, 9.299], [2.928, 6.137, 10.17], [4.979, 0.571, 7.289], [3.121, 4.092, 7.706], [5.26, 10.112, 12.556], [0.584, 9.544, 9.889], [0.224, 5.073, 11.202], [8.508, 2.124, 5.284], [9.664, 0.891, 11.66], [9.2, 8.319, 5.901], [1.614, 8.572, 9.029], [8.0, 7.351, 5.295], [5.589, 0.632, 10.036], [5.835, 0.018, 8.542], [7.9, 7.596, 11.608], [1.862, 1.843, 8.801], [3.276, 1.653, 5.655], [4.348, 8.081, 8.936], [8.242, 1.951, 9.819], [3.154, 4.938, 9.098], [8.754, 3.602, 11.481], [1.462, 4.593, 12.124], [8.261, 6.036, 11.767], [1.681, 7.1, 9.729], [7.012, 6.582, 7.572], [9.137, 5.086, 10.808], [3.934, 6.487, 6.193], [3.142, 9.153, 9.151], [9.583, 1.3, 7.52], [5.411, 6.386, 5.499], [4.66, 1.943, 6.473], [0.157, 7.94, 5.252], [6.974, 6.236, 5.97], [2.194, 8.899, 13.32], [3.123, 1.91, 9.785], [8.475, 2.009, 11.377], [1.915, 0.639, 7.709], [9.534, 1.0, 5.917], [1.792, 3.168, 7.838], [2.84, 7.321, 5.334], [8.152, 7.243, 8.532], [7.395, 0.229, 8.136], [2.162, 9.77, 5.448], [4.149, 7.168, 7.635], [7.429, 4.682, 5.652], [3.195, 5.057, 6.418], [1.643, 8.293, 5.831], [4.339, 1.869, 12.021], [4.291, 7.047, 10.184], [9.048, 9.944, 5.65], [7.467, 2.858, 7.566], [6.455, 7.753, 12.379], [1.974, 3.098, 11.857], [5.614, 0.92, 11.643], [4.41, 3.12, 7.562], [1.981, 0.748, 6.064], [2.853, 1.848, 11.396], [0.553, 1.665, 9.711], [5.679, 8.922, 8.686], [1.876, 0.559, 11.655], [7.337, 3.072, 5.958], [9.196, 7.953, 7.504], [1.437, 8.235, 7.428], [0.491, 0.438, 10.793], [7.552, 0.828, 18.72], [0.494, 8.708, 18.977], [2.239, 0.59, 22.32], [0.487, 6.988, 22.745], [0.144, 2.27, 15.389], [2.243, 9.836, 20.736], [0.526, 6.054, 18.865], [5.74, 9.844, 20.733], [9.238, 0.591, 22.318], [5.74, 7.317, 20.934], [9.271, 10.042, 18.606], [5.739, 0.594, 22.317], [7.412, 3.462, 19.1], [3.014, 6.286, 14.415], [5.739, 2.067, 20.927], [9.088, 8.616, 14.511], [7.49, 8.43, 21.216], [7.49, 4.548, 22.69], [5.739, 5.843, 22.322], [0.491, 3.176, 21.218], [3.991, 4.547, 22.693], [0.542, 3.487, 19.129], [7.47, 7.404, 17.234], [0.485, 2.256, 17.415], [5.81, 8.75, 17.247], [3.959, 6.036, 18.855], [3.631, 3.5, 15.502], [2.323, 6.308, 16.855], [0.49, 4.546, 22.69], [9.24, 7.312, 20.924], [0.526, 0.712, 18.837], [7.493, 6.99, 22.744], [7.582, 8.746, 19.056], [7.49, 3.18, 21.216], [2.24, 7.309, 20.93], [7.568, 7.486, 15.208], [3.988, 8.428, 21.22], [9.219, 4.883, 18.651], [7.49, 9.798, 22.692], [0.488, 9.796, 22.687], [9.229, 8.766, 16.992], [2.24, 2.059, 20.929], [5.771, 1.039, 17.011], [3.945, 8.723, 19.052], [3.987, 6.989, 22.748], [5.753, 4.894, 18.6], [9.241, 2.062, 20.929], [7.468, 5.985, 18.816], [3.901, 3.476, 18.851], [2.186, 4.962, 18.667], [3.989, 3.18, 21.218], [4.13, 7.529, 17.414], [2.323, 8.849, 16.912], [2.292, 10.194, 18.555], [2.239, 5.84, 22.322], [5.739, 4.595, 20.735], [3.989, 1.739, 22.744], [3.991, 9.797, 22.694], [4.14, 2.211, 17.264], [7.488, 1.741, 22.742], [9.237, 9.84, 20.734], [4.052, 0.74, 18.806], [5.812, 10.154, 18.628], [9.24, 4.589, 20.732], [0.489, 1.737, 22.748], [1.542, 4.018, 16.935], [0.399, 7.463, 17.329], [5.685, 6.249, 17.036], [9.239, 5.842, 22.316], [2.321, 1.309, 17.112], [0.49, 8.425, 21.216], [2.242, 4.588, 20.737], [2.399, 8.068, 14.785], [8.954, 8.407, 12.536], [0.444, 7.751, 15.197], [7.166, 9.81, 14.459], [4.386, 8.413, 15.084], [5.932, 3.49, 17.097], [2.323, 4.732, 15.282], [5.85, 8.835, 13.823], [1.206, 4.571, 13.745], [9.285, 6.244, 17.104], [9.659, 10.492, 14.522], [9.347, 0.89, 17.011], [7.436, 2.27, 17.325], [9.12, 3.388, 17.336]]}, "structure_after_r2SCAN": {"cell_angstrom": [10.5, 10.5, 28.0], "elements": "O O O O Si O O Si O Si O Si O O O O O Si Si O O Si Si Si O Si O O O Si O O O Si Si O O O Si O Si O O Si O Si O O Si O O O O O Si O O O O O O Si O Si Si O O O Si O O Si O O Hf O O O O O Hf O Hf Hf O O O Hf Hf O Hf Hf O O Hf Hf O O O O O O O O O Hf O O Hf Hf O O O O O O O Hf O O O Hf Hf Hf O Hf Hf O O O Hf O O O Hf O O O Hf O Hf O Hf O Nb O O O O O Nb Nb O O O O Nb O", "tags": "11101010110011101010101001111111010100000111000000000001100111001111000111221212221211212222211111112212122121221211212111211122221221122111212211111111111111", "positions_angstrom": [[2.8, 5.539, 11.565], [7.96, 8.082, 9.93], [8.423, 2.516, 15.034], [5.884, 2.443, 5.524], [9.898, 1.78, 14.981], [0.564, 1.267, 5.438], [7.006, 1.775, 12.002], [8.22, 1.629, 8.324], [8.868, 5.794, 9.285], [2.996, 6.169, 10.109], [4.979, 0.571, 7.289], [3.121, 4.092, 7.706], [5.529, 10.21, 12.608], [0.578, 9.573, 9.851], [0.328, 5.064, 11.076], [8.508, 2.124, 5.284], [9.572, 0.951, 11.571], [9.2, 8.319, 5.901], [1.633, 8.604, 9.016], [8.0, 7.351, 5.295], [5.581, 0.648, 10.032], [5.835, 0.018, 8.542], [8.192, 7.763, 11.542], [1.862, 1.843, 8.801], [3.276, 1.653, 5.655], [4.366, 8.106, 8.911], [8.22, 2.086, 9.781], [3.185, 4.954, 9.066], [8.78, 3.714, 11.473], [1.543, 4.651, 12.042], [8.552, 6.217, 11.786], [1.731, 7.139, 9.735], [7.012, 6.582, 7.572], [9.223, 5.158, 10.781], [3.934, 6.487, 6.193], [3.163, 9.182, 9.124], [9.583, 1.3, 7.52], [5.411, 6.386, 5.499], [4.66, 1.943, 6.473], [0.157, 7.94, 5.252], [6.974, 6.236, 5.97], [2.854, 9.077, 12.819], [3.086, 1.921, 9.826], [8.44, 2.137, 11.334], [1.915, 0.639, 7.709], [9.534, 1.0, 5.917], [1.792, 3.168, 7.838], [2.84, 7.321, 5.334], [8.152, 7.243, 8.532], [7.395, 0.229, 8.136], [2.162, 9.77, 5.448], [4.149, 7.168, 7.635], [7.429, 4.682, 5.652], [3.195, 5.057, 6.418], [1.643, 8.293, 5.831], [4.276, 1.806, 12.059], [4.351, 7.076, 10.155], [9.048, 9.944, 5.65], [7.467, 2.858, 7.566], [6.795, 7.979, 12.357], [1.964, 3.108, 11.954], [5.626, 0.992, 11.626], [4.41, 3.12, 7.562], [1.981, 0.748, 6.064], [2.793, 1.839, 11.433], [0.53, 1.697, 9.68], [5.708, 8.924, 8.673], [1.758, 0.598, 11.668], [7.337, 3.072, 5.958], [9.196, 7.953, 7.504], [1.437, 8.235, 7.428], [0.417, 0.471, 10.749], [8.04, 1.368, 18.31], [0.938, 9.238, 18.605], [2.729, 1.153, 21.928], [0.977, 7.552, 22.352], [0.675, 2.734, 15.033], [2.733, 10.4, 20.344], [1.045, 6.59, 18.45], [6.23, 10.407, 20.34], [9.728, 1.154, 21.926], [6.23, 7.88, 20.541], [9.762, 10.569, 18.215], [6.229, 1.157, 21.924], [7.904, 3.996, 18.699], [3.485, 6.591, 13.96], [6.229, 2.63, 20.534], [9.528, 9.114, 14.229], [7.981, 8.994, 20.824], [7.98, 5.112, 22.297], [6.229, 6.406, 21.929], [0.981, 3.74, 20.826], [4.481, 5.111, 22.301], [1.009, 4.029, 18.748], [7.96, 7.909, 16.956], [0.984, 2.753, 17.053], [6.312, 9.293, 16.833], [4.43, 6.566, 18.475], [4.115, 3.879, 15.09], [2.824, 6.766, 16.401], [0.98, 5.11, 22.297], [9.73, 7.875, 20.531], [1.0, 1.24, 18.483], [7.983, 7.554, 22.351], [8.068, 9.284, 18.668], [7.98, 3.744, 20.823], [2.73, 7.872, 20.538], [7.938, 7.955, 14.89], [4.478, 8.992, 20.828], [9.724, 5.398, 18.256], [7.98, 10.362, 22.299], [0.978, 10.359, 22.295], [9.701, 9.271, 16.587], [2.73, 2.623, 20.536], [6.246, 1.562, 16.604], [4.46, 9.282, 18.661], [4.478, 7.552, 22.356], [6.237, 5.404, 18.216], [9.731, 2.626, 20.536], [7.963, 6.506, 18.483], [4.416, 4.005, 18.462], [2.698, 5.487, 18.286], [4.479, 3.743, 20.826], [4.604, 8.06, 17.034], [2.73, 9.303, 16.615], [2.775, 10.714, 18.174], [2.729, 6.403, 21.929], [6.229, 5.158, 20.342], [4.479, 2.303, 22.352], [4.481, 10.361, 22.301], [4.622, 2.728, 16.861], [7.979, 2.304, 22.35], [9.727, 10.403, 20.341], [4.543, 1.279, 18.421], [6.284, 10.7, 18.223], [9.731, 5.152, 20.34], [0.98, 2.301, 22.355], [2.113, 4.454, 16.618], [0.908, 7.994, 16.947], [6.19, 6.78, 16.706], [9.729, 6.406, 21.923], [2.804, 1.776, 16.744], [0.981, 8.989, 20.823], [2.732, 5.152, 20.345], [2.864, 8.365, 14.346], [9.327, 8.642, 12.308], [0.921, 8.23, 14.809], [7.695, 10.275, 14.156], [4.748, 8.697, 14.936], [6.435, 4.012, 16.698], [2.799, 5.122, 14.914], [6.406, 9.07, 13.843], [1.404, 4.943, 13.649], [9.757, 6.765, 16.731], [10.2, 10.954, 14.166], [9.847, 1.383, 16.626], [7.931, 2.788, 16.906], [9.618, 3.895, 16.95]]}, "run_times": ["melt and quench of 2 cells with the learned potential PET-MAD, 64 runs (158 atoms): 1,985 to 5,702 s each on 4 vCPUs (AMD EPYC, Intel Xeon).", "r²SCAN relaxation, 128 runs (158 atoms): 85 to 743 s each on 16 vCPUs (AMD EPYC, Intel Xeon).", "HSE06 single point, 4 runs (158 atoms): 402 to 542 s each on 16 vCPUs (AMD EPYC)."]}